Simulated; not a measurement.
{"formula": "La6Sn2SbSe3", "space_group": "C2/m", "property": "Mössbauer parameters", "of": {"nucleus": "119Sn"}, "method": {"name": "r²SCAN+rVV10", "program": "dft", "known_error": "In our tests its isomer shifts missed 27 measured ones by 0.12 mm/s on average, and its splittings were typically a quarter off, and too large for tin(II)."}, "notes": ["The parameters are for atoms at rest. Velocities are for the γ ray of 23.87 keV. The splitting has the sign of eQVzz, for the excited level's tabulated quadrupole moment Q of −132 mb (Stone, IAEA, INDC(NDS)-0833, 2021).", "The isomer shift is against CaSnO₃ or SnO₂, from the density at the nucleus by a straight line that is fitted to the measured shifts of 27 sites. How well it ranks similar crystals hasn't been tested.", "Spin–orbit coupling is left out, which can move the gradients at and beside Sn and Sb. In our tests it moved some heavy elements' by next to nothing, and Bi's in Bi₂Se₃ by over half."], "structure": {"cell": {"a": 19.483, "b": 4.5, "c": 8.933, "beta": 102.53}, "sites": [["La", "4i", 0.1656, 0, 0.5863], ["La", "4i", 0.1687, 0, 0.0814], ["La", "4i", 0.4997, 0, 0.255], ["Sn", "4i", 0.3338, 0, 0.668], ["Sb", "2a", 0, 0, 0], ["Se", "2c", 0, 0, 0.5], ["Se", "4i", 0.3343, 0, 0.1664]], "relaxed_in": "r²SCAN+rVV10", "starting_structure": "a calculated one from the Alexandria database"}, "values": {"sites": {"Sn": {"isomer_shift_mm_per_s": 2.0, "quadrupole_splitting_mm_per_s": -0.04, "Vzz_1e21_V_per_m2": 0.52, "asymmetry": 0.15, "Vzz_axis": "at 59° to its shortest bond (to La)"}}}, "ground_state": {"method": "r²SCAN+rVV10", "program": "dft", "energy_above_hull_meV_per_atom": 22, "magnetic_order": "none"}, "notes_on_the_results": {"notes": ["At Sn, a coarser mesh of k-points changes the quadrupole splitting by 0.01 mm/s.", "By Löwdin's projections, Sn's valence shell holds 1.39 s and 3.21 p electrons, of which the p orbital along the axis of Vzz holds 1.09 electrons, and the two across it 1.06 each on average. These counts move charge from anions to cations, so they compare only between sites with like neighbours, and to about 0.03 electron. In our tests an imbalance of under 0.2 electron followed the gradient poorly. In a few test crystals an s electron was worth about +3.6 mm/s of shift, and a p electron −0.4."]}, "run_times": {"this_property": ["r²SCAN+rVV10 single point with electric field gradients, 2 runs (12 atoms): 23 s (270 k-points) and 43 s (588 k-points) on 16 vCPUs (AMD EPYC).", "r²SCAN+rVV10 single point (12 atoms, 270 k-points): 29 s on 16 vCPUs (AMD EPYC).", "Together these used 25 vCPU-minutes."]}}